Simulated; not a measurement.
{"formula": "CsTlFe2Br8", "space_group": "P-1", "property": "refractive index and optical absorption", "method": {"name": "r²SCAN+U+rVV10 by independent particles, moved to HSE06's gap, without excitons, local fields, phonons or spin–orbit coupling", "program": "dft", "known_error": "We have no test on magnets, and in our tests on 54 other crystals with direct gaps over 1.2 eV, it missed the refractive index measured below the gap by 3% on average."}, "notes": ["In a magnet one shift for all transitions is crude, and those within an ion's own shell, which colour many such crystals, are missing. If p, d or f levels of Tl form a band edge, spin–orbit coupling mixes them, which can brighten a weak or forbidden transition, though not one that parity forbids, and can shrink the spread between polarisations.", "The onsets share the error of HSE06's gap. In our tests on 44 magnetic insulators of 3d metals, HSE06 missed the measured gap, mostly an edge of absorption, by 0.7 eV on average, and was usually too wide.", "The remaining notes are on the crystal's structure and ground state.", "In our tests on five chlorides and bromides, the gap in r²SCAN with a U was up to 1.5 eV too narrow.", "r²SCAN+U+rVV10 can choose the wrong magnetic order, or give one to a crystal that really has none."], "structure": {"cell": {"a": 6.339, "b": 6.538, "c": 11.238, "alpha": 88.21, "beta": 86.86, "gamma": 71.87}, "sites": [["Cs", "1a", 0, 0, 0], ["Tl", "1b", 0, 0, 0.5], ["Fe", "2i", 0.4772, 0.4211, 0.2623], ["Br", "2i", 0.1366, 0.6355, 0.7379], ["Br", "2i", 0.2952, 0.7951, 0.2597], ["Br", "2i", 0.3794, 0.273, 0.4416], ["Br", "2i", 0.4073, 0.2733, 0.0855]], "relaxed_in": "r²SCAN+U+rVV10 (U = 2.5 eV on Fe)", "starting_structure": "a calculated one from the Alexandria database"}, "values": {"refractive_index_at_long_wavelengths": 1.89, "electronic_permittivity": 3.58, "refractive_index_at_589_nm": 2.0, "refractive_index_at_589_nm_by_polarisation": {"at 42° from a": 1.96, "at 48° from b": 2.0, "at 31° from c": 2.04}, "birefringence_at_long_wavelengths": 0.058, "birefringence_at_589_nm": 0.074, "abbe_number": 8.4, "onset_of_direct_absorption_at_1_per_μm_eV": 3.01, "onset_above_band_gap_eV": 0.1, "onset_of_direct_absorption_at_10_per_μm_eV": 3.18, "direct_absorption_at_589_nm_per_μm": 0, "efficiency_of_an_ideal_solar_cell_0.5_μm_thick_by_direct_absorption_percent": 4.4}, "ground_state": {"method": "r²SCAN+U+rVV10", "program": "dft", "energy_above_hull_meV_per_atom": 41, "magnetic_order": "antiferromagnetic"}, "notes_on_the_results": {"notes": ["Every transition is moved up by 0.79 eV, which makes the least direct gap 2.97 eV, as in HSE06. The band gap in HSE06 is 2.91 eV, and without phonons nothing is absorbed between the two.", "The transition across r²SCAN+U+rVV10's least direct gap is weak: its Kane energy 2|p|²/m is 0.03 eV, as a mean over polarisations. That is summed over the 2 transitions within about 0.03 eV of the lowest. No transition at that point up to 3.0 eV higher has a mean Kane energy of 1 eV.", "Some polarisation reaches 1 per μm at 2.98 eV, and at 3.07 eV all of them do, a spread of 0.09 eV. The first polarisation lies at 24° from b and the last at 37° from c, 77° apart.", "Up to 10 eV, the mean ε₂, smoothed by 0.1 eV, has peaks of 3.5 at 3.4 eV, 1.5 at 5.4 eV, 3.5 at 6.4 eV and 3.9 at 9.8 eV.", "Sunlight (AM1.5G) offers 2.4 mA/cm² above the band gap of 2.91 eV, of which a film 500 nm thick on a mirror, with no reflection at its front, absorbs 1.9 by direct transitions. With only the radiative loss of a perfect absorber with that gap, a film's efficiency would be 4.4%.", "The remaining notes are on the crystal's structure and ground state.", "The crystal's relaxation began in space group C2/m with 12 atoms in the primitive cell, and didn't keep that symmetry."]}, "run_times": {"this_property": ["HSE06 single point with band energies (24 atoms, 8 k-points, bands at 5 k-points, spin-polarised): 53 s on 32 vCPUs (AMD EPYC).", "r²SCAN+U+rVV10 single point with independent-particle optics (24 atoms, 64 k-points, 279 bands, k·p interpolation between the k-points, spin-polarised): 2.4 min on 16 vCPUs (AMD EPYC).", "r²SCAN+U+rVV10 single point with independent-particle optics (24 atoms, 64 k-points, 1 k-point for the optics, 70 empty bands, spin-polarised): 65 s on 16 vCPUs (AMD EPYC).", "Together these used 83 vCPU-minutes."]}}